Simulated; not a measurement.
{"formula": "SrSn4Se8", "space_group": "R-3m", "property": "electric field gradients and quadrupole couplings", "method": {"name": "r²SCAN+rVV10", "program": "dft", "known_error": "In our tests on 74 crystals, 83 quadrupole couplings of various elements lay typically 10% from the measured ones, and within 25% four times in five, though small ones can be far off."}, "notes": ["The gradients are for atoms at rest. Vzz is the tensor's principal value of largest size. A coupling is the size of eQVzz/h, for the isotope's tabulated quadrupole moment Q (Stone, IAEA, INDC(NDS)-0833, 2021). A site's number counts its element's sites in the structure's order.", "Spin–orbit coupling is left out, which can move the gradients at and beside Sn. In our tests it moved some heavy elements' by next to nothing, and Bi's in Bi₂Se₃ by over half."], "values": {"sites": {"Sr": {"Vzz_1e21_V_per_m2": -5.94, "asymmetry": 0.0, "Vzz_axis": "along c", "isotope": "87Sr", "quadrupole_coupling_size_MHz": 43.8, "highest_NQR_line_MHz": 7.3}, "Sn1": {"Vzz_1e21_V_per_m2": 0.54, "asymmetry": 0.0}, "Sn2": {"Vzz_1e21_V_per_m2": -1.75, "asymmetry": 0.64}, "Se1": {"Vzz_1e21_V_per_m2": -9.23, "asymmetry": 0.0}, "Se2": {"Vzz_1e21_V_per_m2": 6.94, "asymmetry": 0.5}}}, "structure": {"cell": {"a": 7.835, "c": 22.345}, "sites": [["Sr", "3a", 0, 0, 0], ["Sn", "3b", 0, 0, 0.5], ["Sn", "9d", 0.5, 0, 0.5], ["Se", "6c", 0, 0, 0.2368], ["Se", "18h", 0.164, 0.836, 0.0951]], "relaxed_in": "r²SCAN+rVV10", "starting_structure": "a calculated one from the Alexandria database"}, "ground_state": {"method": "r²SCAN+rVV10", "program": "dft", "energy_above_hull_meV_per_atom": 84, "magnetic_order": "none"}, "notes_on_the_results": {"notes": ["At Sn1, Sn2, Se1 and Se2, a coarser mesh of k-points may change the gradient by up to a quarter, or by 0.04 × 10²¹ V/m² where it is small."]}, "run_times": {"this_property": ["r²SCAN+rVV10 single point with electric field gradients, 2 runs (13 atoms): 8 s (245 k-points) and 15 s (448 k-points) on 16 vCPUs (AMD EPYC)."]}}